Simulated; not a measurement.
{"formula": "W13Mo3", "space_group": "Amm2", "property": "Bader charges", "method": {"name": "r²SCAN, with Bader's analysis of the density", "program": "our DFT code", "known_error": "In our tests on over 100 crystals, our DFT code's and VASP's mean charges of an element differed by 0.01 e in the median, and by about 0.3 e at most, in perchlorates, where our DFT code's match a calculation with all the electrons."}, "notes": ["Sites are numbered by element in the order of the structure's list, and are given only where an element's atoms differ by 0.05 e or more.", "A Bader charge is not an oxidation state: in a salt it's usually smaller, and in an alloy it also counts how the atoms share the space.", "Our own script averages the atoms' charges, and gives any maximum of the density on a bond between two like atoms of a non-metal or metalloid to those atoms.", "Electrons between the atoms, as in an electride, count as an atom's unless the density has a maximum there.", "The values leave out spin–orbit coupling."], "values": {"mean_charges_e": {"W": -0.03, "Mo": 0.13}, "charges_of_unlike_sites_e": {"W1": -0.06, "W2": -0.01, "W3": -0.01, "W4": 0.0, "W5": -0.01, "W6": -0.06, "W7": -0.05}, "mean_basin_volumes_Å3": {"W": 16.1, "Mo": 14.9}}, "structure": {"cell": {"a": 6.332, "b": 8.953, "c": 8.953}, "sites": [["W", "2a", 0, 0, 0], ["W", "2a", 0, 0, 0.4991], ["W", "2b", 0.5, 0, 0.4993], ["W", "4c", 0.2501, 0, 0.7498], ["W", "4d", 0, 0.2497, 0.2496], ["W", "4e", 0.5, 0.2496, 0.2496], ["W", "8f", 0.2502, 0.2498, 0.9996], ["Mo", "2b", 0.5, 0, 0.9998], ["Mo", "4c", 0.2502, 0, 0.2495]], "relaxed_in": "r²SCAN", "starting_structure": "a calculated one from the Alexandria database"}, "ground_state": {"method": "r²SCAN", "program": "our DFT code", "energy_above_hull_meV_per_atom": 3, "magnetic_order": "none"}, "run_times": {"this_property": ["Our DFT code, r²SCAN single point with Bader charges (16 atoms, 360 k-points): 44 s on 16 vCPUs (AMD EPYC)."]}}